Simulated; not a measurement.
{"formula": "La2CoNi", "space_group": "P2_1/m", "property": "orbital make-up of the electronic states", "method": {"name": "r²SCAN, with Löwdin's projections of the states", "program": "our DFT code", "known_error": "In our tests on 61 crystals, our DFT code and VASP agreed within 0.05 eV on a centre and 1 point on a share nine times in ten, but another choice of orbitals often changes a share by 10 to 60% of itself, and typically moves a centre by 0.1 eV, or by 0.3 for an early metal's d and 0.7 for a metal's p."}, "notes": ["Our DFT code projects the states on free atoms' orbitals, made orthogonal by Löwdin's method, and our own script averages over energy, so counts and shares are approximate.", "A shell's centre is the mean energy of the middle 80% of its filled states, over all its element's atoms, and its marks are the means around their 10% and 90% points. Its count includes its share of the bonds, so a formally empty shell has one too.", "Energies are from the Fermi level, and states are counted down to −12 eV, or −17 for La 5d. A shell may have gaps between its marks, so its centre is a mean and needn't be a level. Weight in a distant band can pull a mark far out, and the centre too.", "Densities of states are of both spins, and are converged to about 5%, except beside narrow peaks and in dips. Those at the Fermi level are averaged over about 0.1 eV, so beside a steep edge they take in its tail.", "The rest of the states lies in shells that aren't named, such as most elements' outer s, or in no orbital, as between the atoms. Most metals' empty p shells aren't projected on, so their neighbours' counts and shares take in part of that weight.", "The d shell of La is wide enough to take in part of the neighbours' states, so its weight in the filled states and at the Fermi level can be too high.", "The f shell of La is empty in the free atom, so its count is mixed in from other states, and its weight in the filled states and at the Fermi level depends much on the projection.", "The remaining notes are on the crystal's structure and ground state.", "r²SCAN puts the magnetic metals Cr, Fe and Co too low in energy beside many of their compounds, so one that has been made can seem unstable, most of all where that element is among its competing phases."], "caution": "The crystal's structure or ground state is in some doubt; see the notes after the results.", "structure": {"cell": {"a": 6.444, "b": 3.897, "c": 7.958, "beta": 108.01}, "sites": [["La", "2e", 0.2297, 0.25, 0.4304], ["La", "2e", 0.2293, 0.25, 0.9322], ["Co", "2e", 0.6078, 0.25, 0.7772], ["Ni", "2e", 0.6227, 0.25, 0.2818]], "relaxed_in": "r²SCAN", "starting_structure": "a calculated one from the Alexandria database"}, "values": {"filled_shells": {"La 5d": {"electrons_per_atom": 2.4, "centre_eV": -1.78, "lower_mark_eV": -3.6, "upper_mark_eV": -0.4}, "La 4f": {"electrons_per_atom": 0.2, "centre_eV": -1.42, "lower_mark_eV": -2.9, "upper_mark_eV": -0.3}, "Co 3d": {"electrons_per_atom": 7.8, "centre_eV": -1.85, "lower_mark_eV": -3.1, "upper_mark_eV": -0.7}, "Ni 3d": {"electrons_per_atom": 8.8, "centre_eV": -1.97, "lower_mark_eV": -2.8, "upper_mark_eV": -1.0}}, "states_at_the_fermi_level_per_eV_per_atom": 0.75, "mean_states_per_eV_per_atom_in_ranges_from_the_fermi_level": {"−1.5 to 0 eV": 1.35, "−0.3 to 0 eV": 0.76, "0 to 0.3 eV": 0.74, "0 to 1.5 eV": 1.16}, "shares_at_the_fermi_level_percent": {"La 5d": 45, "Co 3d": 19, "Ni 3d": 12, "La 4f": 4, "the rest": 19}, "states_at_the_fermi_level_per_eV_per_atom_of_its_element": {"La 5d": 0.68, "La 4f": 0.066, "Co 3d": 0.58, "Ni 3d": 0.35}}, "ground_state": {"method": "r²SCAN", "program": "our DFT code", "energy_above_hull_meV_per_atom": 93, "magnetic_order": "antiferromagnetic"}, "notes_on_the_results": {"notes": ["Within 1.5 eV of the Fermi level the density of states, per eV and atom and averaged over about 0.1 eV, is highest (2.45) at the lower end of that range. Within 1.5 eV of the Fermi level it is lowest (0.50) at −0.30 eV.", "The remaining notes are on the crystal's structure and ground state.", "Only some starts reach its moments, and DFT often gives such a metal moments that the real one lacks, so this one's may not be real."]}, "run_times": {"this_property": ["Our DFT code, r²SCAN single point with density of states (16 atoms, 135 k-points, 918-point k-mesh for the density of states, spin-polarised): 2.7 min on 16 vCPUs (AMD EPYC)."]}}